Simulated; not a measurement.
{"material": "amorphous As₃₁Ge₁₀Se₅₉", "family": "selector and phase-change alloys", "design": {"base": "Se", "second": "Ge", "second_percent": 10, "third": "As", "third_percent": 31, "fourth": null, "fourth_percent": 0}, "nominal_atomic_percent": {"As": 31.0, "Ge": 10.0, "Se": 59.0}, "method": "One cell of this glass, which learned potentials quenched from the melt and DFT then relaxed. One cell's values scatter about the glass's. The melts were cooled under a load, which was chosen to bring six trial glasses near their measured densities. So fast a quench leaves more disorder than a real glass has, and the composition may really crystallise or unmix. VASP then calculated the cells in r²SCAN+rVV10 at one k-point, without spin. A cell counts as relaxed if no force is over 0.15 eV/Å. A learned potential proposes how the ions follow a strain or a field, and directions in which it slides are pinned. That can leave one cell's modulus a fifth too high. The moduli are Voigt's averages, an upper bound. Neighbours are counted within 0.4 Å of the sum of their covalent radii but not across four-membered rings, and their means are over the atoms. The mean bond length averages each kind of bond's median. The formation energy is from the elements' crystals and molecules, whose runs had their own cutoff and k-meshes, with no correction. The electrons' responses are plain r²SCAN's. The spectrum is of independent electrons on a finer mesh, with the empty bands raised by HSE06's shift. Tauc's line is fitted where α is 100,000 to 400,000 per cm. The index is at 1550 nm, from that spectrum alone. The index leaves out the defects' absorption, below the Tauc gap or under 0.25 eV in r²SCAN. A nearly gapless cell's index can be a fifth from the others'.", "check_against_measurements": {"summary": "Against measurements on chalcogenide films and glasses, this method's mean error, and its root-mean-square error in a change, were: density 3% low and 4% (32 cases, and 1 with no value); Young's modulus 14% low and 20% (32 cases); index 7% high and 11% (18 cases); dielectric constant κ 4% high and 24% (8 cases, and 2 with no value); Tauc gap 22% low and 29% (27 cases). Over amorphous materials of all sorts, they were 1% high and 2% for 50 bond lengths, and 1% high and 13% for 53 coordination numbers. Between like materials the Tauc gap did no better than predicting no change. There were too few cases to judge dielectric constant κ. No formation energy or thermal conductivity was compared.", "properties": {"density": {"bar": "met", "least_change_taken_as_resolved": "10%"}, "Young's modulus": {"bar": "missed, with an error in a change of 20%, against a bar of 13% and 44% for predicting no change", "least_change_taken_as_resolved": "22%"}, "refractive index": {"bar": "missed, with an error in a change of 11%, against a bar of 3.5% and 22% for predicting no change", "least_change_taken_as_resolved": "13%"}, "mean bond length": {"bar": "missed, with an error in a change of 2.7% among films, against a bar of 2% and 22% for predicting no change", "least_change_taken_as_resolved": "4%"}, "mean coordination number": {"bar": "missed, with an error in a change of 13% (15% among films), against a bar of 10% and 69% for predicting no change", "least_change_taken_as_resolved": "17%"}}, "failed": {"Tauc gap, between like materials": "an error in a change of 29%, against a bar of 9% and 24% for predicting no change"}}, "atoms_in_the_cell": {"As": 30, "Ge": 10, "Se": 58}, "density_g_per_cm3": 4.42, "youngs_modulus_gpa": 16.614, "mean_coordination": 2.51, "mean_bond_length_angstrom": 2.417, "formation_energy_ev_per_atom": -0.086, "bulk_modulus_gpa": 13.55, "shear_modulus_gpa": 6.412, "failures": [], "structure_from_the_learned_potential": {"cubic_cell_side_angstrom": 14.229, "positions_angstrom": {"As": [[12.452, 13.978, 13.832], [4.299, 10.451, 6.174], [3.294, 7.969, 10.836], [7.126, 0.234, 12.625], [5.302, 10.729, 2.979], [4.515, 2.833, 11.515], [11.07, 0.748, 8.693], [13.513, 9.312, 6.705], [13.194, 3.687, 7.221], [12.876, 1.565, 10.2], [7.102, 5.786, 5.457], [11.356, 13.522, 3.003], [9.947, 11.508, 12.429], [0.443, 2.268, 8.595], [5.3, 8.64, 7.686], [1.108, 10.778, 3.946], [0.159, 5.785, 8.107], [10.308, 2.609, 3.394], [7.169, 8.075, 4.589], [4.604, 8.545, 1.962], [3.617, 0.643, 12.387], [8.034, 2.143, 6.133], [2.65, 10.845, 9.678], [6.567, 3.175, 0.485], [2.622, 12.706, 4.263], [0.063, 9.99, 13.764], [6.94, 12.677, 6.088], [9.832, 12.012, 9.073], [8.146, 5.923, 7.68], [9.663, 5.856, 2.541]], "Ge": [[4.067, 3.291, 3.268], [2.232, 4.649, 1.201], [0.942, 13.134, 12.395], [8.334, 8.879, 12.535], [0.939, 6.939, 14.021], [3.064, 4.827, 9.165], [11.066, 7.506, 5.62], [7.9, 12.74, 3.058], [9.848, 4.834, 13.248], [1.336, 1.564, 5.252]], "Se": [[9.347, 14.132, 1.817], [12.026, 4.328, 12.381], [2.286, 5.441, 7.027], [3.703, 2.09, 5.304], [9.949, 8.095, 3.572], [7.666, 11.022, 11.741], [5.265, 13.286, 11.726], [10.894, 10.325, 10.515], [3.016, 5.426, 3.296], [7.518, 9.213, 7.478], [10.259, 5.489, 6.564], [0.985, 0.057, 3.445], [11.112, 9.259, 7.215], [3.367, 12.007, 7.704], [8.896, 11.745, 4.965], [12.934, 12.601, 11.876], [6.436, 3.364, 2.929], [10.57, 6.614, 0.445], [3.058, 5.91, 13.595], [4.971, 9.258, 13.873], [9.457, 7.541, 10.9], [10.007, 9.712, 14.018], [3.029, 2.436, 1.279], [12.439, 12.217, 1.274], [0.024, 3.533, 5.064], [13.422, 11.274, 5.33], [8.063, 3.507, 8.156], [7.0, 11.307, 1.422], [10.399, 1.701, 5.621], [2.091, 14.223, 10.633], [6.854, 2.313, 11.434], [6.229, 13.991, 4.189], [9.021, 3.021, 0.33], [0.591, 0.349, 7.143], [5.035, 7.055, 5.617], [7.669, 0.243, 7.568], [14.096, 8.054, 12.254], [11.609, 3.635, 10.16], [2.08, 11.133, 13.022], [0.508, 0.504, 14.089], [4.753, 9.883, 10.436], [1.978, 8.65, 8.906], [13.408, 7.394, 5.181], [11.589, 4.702, 3.394], [3.514, 12.095, 2.098], [6.176, 0.805, 0.552], [4.778, 6.234, 10.004], [1.069, 8.725, 1.337], [12.283, 1.496, 2.556], [0.998, 5.083, 10.331], [9.803, 13.994, 10.515], [8.357, 5.495, 11.508], [14.152, 5.07, 0.879], [6.647, 7.345, 2.302], [4.051, 2.674, 9.161], [6.401, 7.574, 13.089], [11.841, 12.811, 7.979], [2.372, 9.206, 5.3]]}}, "structure_relaxed_by_dft": {"cubic_cell_side_angstrom": 14.158, "positions_angstrom": {"As": [[12.408, 14.017, 13.805], [4.203, 10.362, 6.083], [3.296, 7.9, 10.78], [7.149, 0.196, 12.588], [5.296, 10.659, 2.934], [4.535, 2.812, 11.434], [11.028, 0.766, 8.682], [13.478, 9.341, 6.678], [13.075, 3.686, 7.17], [12.843, 1.61, 10.168], [7.029, 5.719, 5.438], [11.337, 13.459, 3.037], [10.024, 11.43, 12.479], [0.465, 2.328, 8.54], [5.185, 8.531, 7.632], [1.115, 10.772, 3.843], [0.057, 5.77, 8.126], [10.25, 2.628, 3.391], [7.088, 8.034, 4.589], [4.584, 8.501, 1.87], [3.675, 0.6, 12.345], [7.926, 2.136, 6.128], [2.609, 10.847, 9.611], [6.525, 3.149, 0.481], [2.655, 12.689, 4.22], [14.049, 9.924, 13.636], [6.793, 12.648, 6.036], [9.807, 11.859, 9.073], [8.024, 5.916, 7.691], [9.598, 5.843, 2.575]], "Ge": [[4.11, 3.281, 3.277], [2.229, 4.579, 1.163], [0.951, 13.094, 12.326], [8.39, 8.795, 12.522], [0.836, 6.839, 13.921], [3.058, 4.788, 9.112], [11.003, 7.456, 5.628], [7.881, 12.679, 3.022], [9.787, 4.8, 13.156], [1.357, 1.605, 5.239]], "Se": [[9.367, 14.004, 1.759], [11.966, 4.278, 12.328], [2.198, 5.467, 7.019], [3.741, 2.111, 5.334], [9.91, 8.077, 3.562], [7.74, 10.982, 11.797], [5.319, 13.183, 11.647], [10.954, 10.204, 10.546], [3.017, 5.398, 3.244], [7.416, 9.102, 7.428], [10.142, 5.454, 6.563], [0.989, 0.089, 3.436], [11.063, 9.242, 7.173], [3.274, 11.951, 7.601], [8.754, 11.631, 4.96], [12.855, 12.668, 11.815], [6.478, 3.342, 2.927], [10.515, 6.551, 0.45], [2.994, 5.877, 13.483], [5.002, 9.216, 13.718], [9.568, 7.566, 10.853], [10.033, 9.654, 14.072], [3.126, 2.394, 1.28], [12.502, 12.231, 1.308], [0.051, 3.577, 5.041], [13.328, 11.233, 5.219], [7.958, 3.496, 8.166], [6.999, 11.246, 1.378], [10.278, 1.676, 5.607], [2.153, 0.002, 10.573], [6.872, 2.294, 11.402], [6.258, 14.022, 4.119], [8.968, 2.978, 0.306], [0.574, 0.381, 7.105], [4.959, 6.983, 5.518], [7.549, 0.228, 7.557], [13.926, 7.965, 12.154], [11.484, 3.63, 10.1], [1.969, 11.049, 12.984], [0.556, 0.591, 13.982], [4.723, 9.83, 10.361], [1.899, 8.627, 8.93], [13.357, 7.333, 5.243], [11.541, 4.711, 3.437], [3.531, 12.041, 2.05], [6.125, 0.775, 0.56], [4.81, 6.152, 9.917], [0.866, 8.648, 1.289], [12.248, 1.521, 2.612], [1.025, 5.06, 10.323], [9.723, 13.892, 10.458], [8.38, 5.495, 11.384], [14.058, 4.942, 0.873], [6.608, 7.288, 2.243], [4.054, 2.617, 9.09], [6.415, 7.497, 12.942], [11.736, 12.742, 7.906], [2.299, 9.112, 5.176]]}}, "run_times": ["melt and quench on a learned NEP in LAMMPS, and an anneal on PET-MAD-S 1.6, 6 runs (98 to 102 atoms): 895 to 1,034 s each on 4 vCPUs (AMD EPYC).", "r²SCAN+rVV10 relaxation in VASP, 6 runs (98 to 102 atoms): 306 to 2,054 s each on 16 vCPUs (AMD EPYC, Intel Xeon).", "r²SCAN response to a field in VASP, 4 runs (98 to 102 atoms): 1,314 to 1,904 s each on 16 vCPUs (AMD EPYC, Intel Xeon).", "r²SCAN+rVV10 force constants in VASP, 4 runs (98 to 102 atoms): 556 to 901 s each on 16 vCPUs (AMD EPYC).", "r²SCAN+rVV10 elastic constants in VASP, 6 runs (98 to 102 atoms): 844 to 1,509 s each on 16 vCPUs (AMD EPYC, Intel Xeon).", "HSE06 levels in VASP, 4 runs (98 to 102 atoms): 121 to 249 s each on 16 vCPUs (AMD EPYC, Intel Xeon).", "r²SCAN optical spectrum in VASP, 4 runs (98 to 102 atoms): 295 to 728 s each on 16 vCPUs (AMD EPYC, Intel Xeon)."]}